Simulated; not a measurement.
{"formula": "AlN", "crystal": "AlN", "space_group": "P6_3mc", "property": "how much a point defect lowers the lattice thermal conductivity", "of": {"defect": "Co between the atoms", "charge": 1, "unpaired_electrons": 2, "masses_amu": {"Co": 58.9}, "1e20_per_cm3_as_percent_of_the_atoms": 0.1}, "series": ["Defects between the atoms in AlN, at a charge of +1, as scatterers of heat", "Co between the atoms in AlN, at each charge, as a scatterer of heat", "Co between the atoms in different crystals, at a charge of +1, as a scatterer of heat"], "method": {"programs": "VASP 6.6.1 for the forces, phono3py 4.13 for three-phonon scattering and the Boltzmann equation, FourPhonon 1.3 for four-phonon scattering, and our own scripts for the sum over the three lowest branches, isotope scattering (by Tamura's formula), relaxations, force constants and T-matrix", "steps": ["The defect's spin and starting structure were taken from a separate search of ours in VASP, among several structures. By that search's energies in r²SCAN, set against HSE06's band edges, this is its stable charge for Fermi levels from 1.4 to 4.14 eV above the valence-band top, in a gap of 5.6 eV.", "It was relaxed in r²SCAN in supercells of 72 and 192 sites, and from r²SCAN's structure in HSE06 and in PBEsol in 72, each at that method's own lattice constants, in a uniform background charge, with its spin held. Since one k-point can distort a defect in the small supercell, r²SCAN relaxed it there with 3 symmetric ones, and the force that one alone then leaves was taken out of the other two methods' relaxations. Its distances and stretching constants are given for the large supercell in r²SCAN, and for the small one in the other two. ", "In each of those, force constants were calculated for the guest and its first neighbours, and for any far-moved or spin-bearing atoms and their neighbours, by moves of ±0.02 Å, with symmetry used for equivalent atoms. HSE06 and PBEsol take the change from the small supercell to the large one from r²SCAN. Further out, to about 9 Å, the change in the force constants comes from the defect's strain and the pure crystal's third-order constants.", "Each phonon's rate of scattering is the T-matrix's, which holds to all orders for one defect in an endless crystal (after Mingo and others, 2010). It's averaged over the defect's orientations, multiplied by the concentration, and added to the phonon's other rates. A rate that is given for a frequency is a weighted mean over the phonons within about 12% of it, each scaled to it as the fourth power (or within about 20% and as the square, for the pure crystal's). So near a sharp resonance it can be far from the rate at that very frequency. Mass and bonds interfere, so their separate parts don't add up to the whole. A resonance here is a frequency at which one scattering channel's phase shift rises through an odd multiple of π/2, where that channel scatters as strongly as it can. It may be sharp or very broad, and is counted only if the shift goes on by at least 0.1π before it falls back. The shifts are found with the crystal's spectrum smoothed over about 0.2% of its highest frequency, so a resonance that needs a sharper feature of that spectrum, such as a flat band's edge, isn't counted. In 200 tests on coarser grids of frequencies and wavevectors, 96% gave the same result within 3%. In the others the lowest resonance moved by up to 60%, or was found on only one grid.", "The pure crystal was relaxed in each method, at 0 K and with no thermal expansion. HSE06's was relaxed in r²SCAN with the hybrid's change in the forces and stress added, as found in a supercell of 72 atoms.", "Its harmonic force constants come from moving each atom by ±0.02 Å, in r²SCAN in a supercell of 192 atoms. HSE06's and PBEsol's are those, plus the method's own difference from r²SCAN in 72 atoms. Each supercell has one k-point, away from Γ, and a cutoff of 420 eV. The dipoles' long-range part has VASP's Born charges in PBEsol, and the electronic permittivity in r²SCAN from our DFT code. It's multiplied by 1.01 in HSE06 and 0.92 in PBEsol, as fitted to their distant force constants.", "Its third- and fourth-order constants were fitted to the forces in small, randomly shaken supercells, in r²SCAN and in PBEsol. HSE06 has no fit of its own. It takes r²SCAN's, with the third order multiplied by 0.99, the ratio of the two methods' cubic forces in one shaken supercell.", "The conductivity is the lattice's alone, with three-phonon, four-phonon and natural isotope scattering, and is a mean over directions unless one is named. Relaxation times were summed over a mesh of 10,625 wavevectors, except in the three lowest branches, which our own script summed over 6,000 distinct ones that crowd towards Γ. There the three- and four-phonon rates are interpolated, with the three-phonon ones near Γ calculated on meshes two and four times as fine. For longer waves than were calculated, both are taken to fall as the square of the frequency. What the full solution of the Boltzmann equation adds to the relaxation times' result was taken from a mesh of 2,025 wavevectors, and the tunnelling between branches was added."], "known_error": "This method missed our pass mark against measurements at 300 K. For 11 impurities that give few free carriers, r²SCAN's added thermal resistivity is typically off by a factor of 1.6, either way, where the mark was 1.5. The worst three are off by 2.5 to 3, and the conductivity itself typically by 22%. Of 21 pairs of their samples that differ clearly, 15 are in the right order. A twelfth impurity gave no result. No interstitial is in that check. It's much worse for dopants that give free carriers. For five in Si, 3C-SiC and GaN, the measured added resistivity is typically four times r²SCAN's, and can be far more, probably because the carriers' own scattering is left out. So these values aren't those of a crystal with that many free carriers. The change in the force constants is cut off beyond the nearest atoms, in every method alike. Against r²SCAN's own forces for a frozen sound wave, on ten dopants, that put the bonds' part of the scattering off by about 10% in the middle of the acoustic band, and by a typical factor of 1.5 (2.7 at worst) at the lowest frequencies tested, either way. Against published calculations of 12 defects, r²SCAN's added resistivity is within 40% for nine. For three shallow dopants it's about two to four times smaller than theirs, which we haven't explained."}, "results": {"r²SCAN": {"mean_conductivity_at_300_K_without_free_carriers_W_per_m_K": {"pure": 339, "1e17 per cm³": 338, "1e18 per cm³": 331, "1e19 per cm³": 282, "1e20 per cm³": 150, "1e21 per cm³": 48.9}, "defects_per_cm3_that_lower_it_by": {"a tenth": 5.1e+18, "half": 7.3e+19}, "with_1e20_defects_per_cm3": {"fall_at_300_K_percent": 56, "added_thermal_resistivity_at_300_K_m_K_per_kW": 3.7, "conductivity_at_300_K_with_part_of_the_scattering_W_per_m_K": {"the change of the bonds alone, as if the guest had no mass": 232}, "other_conductivities_W_per_m_K": {"across c, at 300 K": {"pure": 347, "with_defects": 152}, "along c, at 300 K": {"pure": 324, "with_defects": 145}, "at 200 K": {"pure": 724, "with_defects": 214}, "at 400 K": {"pure": 219, "with_defects": 117}, "at 600 K": {"pure": 129, "with_defects": 83.3}, "with boundaries that limit free paths to 20 nm, at 300 K": {"pure": 36.8, "with_defects": 27.8}, "with boundaries that limit free paths to 100 nm, at 300 K": {"pure": 103, "with_defects": 56.6}, "with boundaries that limit free paths to 1000 nm, at 300 K": {"pure": 227, "with_defects": 94.7}}, "below_which_half_of_the_heat_is_carried_by_relaxation_times_at_300_K": {"frequency_THz": {"pure": 5.4}, "free_path_nm": {"pure": 280}}, "mean_scattering_rates_of_phonons_at_300_K_per_ns": {"2 THz": {"by_the_defects": 0.76, "by_their_bonds_alone": 0.067, "in_the_pure_crystal": 3.2}, "3 THz": {"by_the_defects": 5.9, "by_their_bonds_alone": 0.41, "in_the_pure_crystal": 7.0}, "4 THz": {"by_the_defects": 72, "by_their_bonds_alone": 1.5, "in_the_pure_crystal": 13}, "6 THz": {"by_the_defects": 140, "by_their_bonds_alone": 17, "in_the_pure_crystal": 32}, "8 THz": {"by_the_defects": 110, "by_their_bonds_alone": 86, "in_the_pure_crystal": 63}, "12 THz": {"by_the_defects": 120, "by_their_bonds_alone": 110, "in_the_pure_crystal": 150}}}, "lowest_resonance": {"frequency_THz": 4.4}, "the_guest's_neighbours": [{"to": "3 N", "distance_Å": 2.07, "stretching_constant_eV_per_Å2": 7.3}, {"to": "3 Al", "distance_Å": 2.21, "stretching_constant_eV_per_Å2": 9.2}, {"to": "3 N", "distance_Å": 2.34, "stretching_constant_eV_per_Å2": 0.9}, {"to": "3 Al", "distance_Å": 2.44, "stretching_constant_eV_per_Å2": 3.6}], "principal_stiffnesses_against_moving_that_atom_alone_eV_per_Å2": {"Co": [9.1, 20.2, 20.2]}}, "HSE06": {"mean_conductivity_at_300_K_without_free_carriers_W_per_m_K": {"pure": 334, "1e17 per cm³": 334, "1e18 per cm³": 327, "1e19 per cm³": 281, "1e20 per cm³": 150, "1e21 per cm³": 49.2}, "defects_per_cm3_that_lower_it_by": {"a tenth": 5.5e+18, "half": 7.6e+19}, "with_1e20_defects_per_cm3": {"fall_at_300_K_percent": 55, "added_thermal_resistivity_at_300_K_m_K_per_kW": 3.7, "conductivity_at_300_K_with_part_of_the_scattering_W_per_m_K": {"the change of the bonds alone, as if the guest had no mass": 234}, "other_conductivities_W_per_m_K": {"across c, at 300 K": {"pure": 342, "with_defects": 153}, "along c, at 300 K": {"pure": 320, "with_defects": 146}, "at 200 K": {"pure": 712, "with_defects": 215}, "at 400 K": {"pure": 216, "with_defects": 118}, "at 600 K": {"pure": 127, "with_defects": 83.4}, "with boundaries that limit free paths to 20 nm, at 300 K": {"pure": 36.8, "with_defects": 27.7}, "with boundaries that limit free paths to 100 nm, at 300 K": {"pure": 102, "with_defects": 56.5}, "with boundaries that limit free paths to 1000 nm, at 300 K": {"pure": 224, "with_defects": 95.1}}, "below_which_half_of_the_heat_is_carried_by_relaxation_times_at_300_K": {"frequency_THz": {"pure": 5.3}, "free_path_nm": {"pure": 280}}, "mean_scattering_rates_of_phonons_at_300_K_per_ns": {"2 THz": {"by_the_defects": 0.76, "by_their_bonds_alone": 0.067, "in_the_pure_crystal": 3.3}, "3 THz": {"by_the_defects": 5.5, "by_their_bonds_alone": 0.4, "in_the_pure_crystal": 7.1}, "4 THz": {"by_the_defects": 40, "by_their_bonds_alone": 1.5, "in_the_pure_crystal": 14}, "6 THz": {"by_the_defects": 130, "by_their_bonds_alone": 17, "in_the_pure_crystal": 32}, "8 THz": {"by_the_defects": 110, "by_their_bonds_alone": 83, "in_the_pure_crystal": 65}, "12 THz": {"by_the_defects": 120, "by_their_bonds_alone": 110, "in_the_pure_crystal": 150}}}, "lowest_resonance": {"frequency_THz": 4.7}, "the_guest's_neighbours": [{"to": "3 N", "distance_Å": 2.07, "stretching_constant_eV_per_Å2": 7.4}, {"to": "3 Al", "distance_Å": 2.2, "stretching_constant_eV_per_Å2": 9.5}, {"to": "3 N", "distance_Å": 2.33, "stretching_constant_eV_per_Å2": 1.0}, {"to": "3 Al", "distance_Å": 2.45, "stretching_constant_eV_per_Å2": 3.7}], "principal_stiffnesses_against_moving_that_atom_alone_eV_per_Å2": {"Co": [9.9, 20.3, 20.3]}}, "PBEsol": {"mean_conductivity_at_300_K_without_free_carriers_W_per_m_K": {"pure": 308, "1e17 per cm³": 307, "1e18 per cm³": 301, "1e19 per cm³": 255, "1e20 per cm³": 134, "1e21 per cm³": 43.3}, "defects_per_cm3_that_lower_it_by": {"a tenth": 5e+18, "half": 7e+19}, "with_1e20_defects_per_cm3": {"fall_at_300_K_percent": 56, "added_thermal_resistivity_at_300_K_m_K_per_kW": 4.2, "conductivity_at_300_K_with_part_of_the_scattering_W_per_m_K": {"the change of the bonds alone, as if the guest had no mass": 202}, "other_conductivities_W_per_m_K": {"across c, at 300 K": {"pure": 314, "with_defects": 135}, "along c, at 300 K": {"pure": 297, "with_defects": 132}, "at 200 K": {"pure": 644, "with_defects": 187}, "at 400 K": {"pure": 201, "with_defects": 106}, "at 600 K": {"pure": 118, "with_defects": 76.0}, "with boundaries that limit free paths to 20 nm, at 300 K": {"pure": 35.5, "with_defects": 26.9}, "with boundaries that limit free paths to 100 nm, at 300 K": {"pure": 97.6, "with_defects": 54.1}, "with boundaries that limit free paths to 1000 nm, at 300 K": {"pure": 211, "with_defects": 88.4}}, "below_which_half_of_the_heat_is_carried_by_relaxation_times_at_300_K": {"frequency_THz": {"pure": 5.2}, "free_path_nm": {"pure": 260}}, "mean_scattering_rates_of_phonons_at_300_K_per_ns": {"2 THz": {"by_the_defects": 0.97, "by_their_bonds_alone": 0.11, "in_the_pure_crystal": 3.7}, "3 THz": {"by_the_defects": 9.1, "by_their_bonds_alone": 0.67, "in_the_pure_crystal": 7.8}, "4 THz": {"by_the_defects": 140, "by_their_bonds_alone": 2.6, "in_the_pure_crystal": 15}, "6 THz": {"by_the_defects": 140, "by_their_bonds_alone": 36, "in_the_pure_crystal": 36}, "8 THz": {"by_the_defects": 110, "by_their_bonds_alone": 90, "in_the_pure_crystal": 70}, "12 THz": {"by_the_defects": 100, "by_their_bonds_alone": 100, "in_the_pure_crystal": 180}}}, "lowest_resonance": {"frequency_THz": 4.0}, "the_guest's_neighbours": [{"to": "3 N", "distance_Å": 2.04, "stretching_constant_eV_per_Å2": 7.1}, {"to": "3 Al", "distance_Å": 2.23, "stretching_constant_eV_per_Å2": 8.8}, {"to": "3 N", "distance_Å": 2.37, "stretching_constant_eV_per_Å2": 0.2}, {"to": "3 Al", "distance_Å": 2.42, "stretching_constant_eV_per_Å2": 4.0}], "principal_stiffnesses_against_moving_that_atom_alone_eV_per_Å2": {"Co": [8.3, 19.1, 19.1]}}}, "agreement": "At 300 K, 1e20 of these defects per cm³ lower the mean conductivity by 56% in r²SCAN, 55% in HSE06 and 56% in PBEsol. So the methods agree closely on the added resistivity, whose largest value is 1.15 times the smallest. The lowest resonance is at 4.4 THz in r²SCAN, 4.7 THz in HSE06 and 4.0 THz in PBEsol.", "structure": {"host": {"cell_in_Å": {"r²SCAN": {"a": 3.105, "c": 4.976}, "HSE06": {"a": 3.104, "c": 4.975}, "PBEsol": {"a": 3.113, "c": 4.982}}, "sites_in_r²SCAN": [["Al", "2b", 0.3333, 0.6667, 0.0017], ["N", "2b", 0.3333, 0.6667, 0.3833]], "starting_structure": "a measured one from the Crystallography Open Database"}, "the_guest's_place_in_r²SCAN_as_fractions_of_the_cell": [0.0, 0.0, 0.191], "nearby_atoms_in_r²SCAN_in_Å_from_the_guest_with_x_along_a_and_y_in_the_plane_of_a_and_b": [["Co", 0.0, 0.0, 0.0], ["N", -1.59, -0.92, 0.95], ["N", 1.59, -0.92, 0.95], ["N", 0.0, 1.83, 0.95], ["Al", -1.69, -0.98, -1.04], ["Al", 1.69, -0.98, -1.04], ["Al", 0.0, 1.95, -1.04], ["N", 0.0, -1.79, -1.51], ["N", -1.55, 0.89, -1.51], ["N", 1.55, 0.89, -1.51], ["Al", 0.0, -1.85, 1.6], ["Al", -1.6, 0.92, 1.6], ["Al", 1.6, 0.92, 1.6]]}, "notes": {"on all the methods": ["These values are for this defect alone, spread at random, with no clusters or precipitates. The higher concentrations may be far more than the crystal can dissolve.", "A charged defect comes with free carriers or with other defects that balance its charge, and their own scattering is left out, as is any heat that carriers conduct. For a shallow dopant, the free carriers can scatter more than the dopant does.", "The charge's pull on the ions is included only within the supercell. In 16 tests in r²SCAN, carrying it on to 11 Å by Coulomb's law typically raised the added resistivity by about 10% (from −4 to +21%), so it's probably a little low here, unless other charges screen that pull. The rates at the lowest frequencies typically rose by half, and at most nearly threefold, while some others fell. In 56 more tests it moved the lowest resonance by over 10% in about a tenth, and at most by a factor of two.", "Scattering by the defect's spin, or by its hopping between equivalent distortions, is left out.", "Spin–orbit coupling is left out.", "In r²SCAN, the added resistivity at 1e20 per cm³ changes by 1.8% without the finest mesh of wavevectors, by relaxation times.", "The pure crystal's own force constants and scattering rates were calculated once beforehand, in 203 core-hours, which the runs below leave out.", "VASP prints its BRMIX warning once in a charged cell's first, rough run, since that starts from neutral atoms' density. That one is harmless."]}, "run_times": ["r²SCAN relaxation in VASP, 2 runs (73 to 193 atoms): 1,126 to 2,423 s each on 32 vCPUs (AMD EPYC).", "r²SCAN relaxation in VASP (73 atoms): 99 s on 16 vCPUs (AMD EPYC).", "r²SCAN force constants in VASP (73 atoms): 1,675 s on 16 vCPUs (AMD EPYC).", "the change in the force constants, and the supercell's stability, 4 runs: 1 to 3 s each on 4 vCPUs (AMD EPYC).", "r²SCAN force constants in VASP, 5 runs (193 atoms): 1,587 to 2,416 s each on 32 vCPUs (AMD EPYC, Intel Xeon).", "the T-matrix, and the Boltzmann equation in phono3py, 3 runs: 176 to 257 s each on 16 vCPUs (AMD EPYC, Intel Xeon).", "the scattering's phase shifts, for any resonances, 3 runs: 48 to 78 s each on 16 vCPUs (AMD EPYC).", "HSE06 relaxation in VASP (73 atoms): 660 s on 16 vCPUs (Intel Xeon).", "HSE06 single point, with the orbitals' phases, in VASP (73 atoms): 298 s on 16 vCPUs (AMD EPYC).", "HSE06 force constants in VASP, 3 runs (73 atoms): 1,711 to 2,501 s each on 16 vCPUs (AMD EPYC, Intel Xeon).", "PBEsol relaxation in VASP (73 atoms): 166 s on 16 vCPUs (AMD EPYC).", "PBEsol force constants in VASP (73 atoms): 1,445 s on 16 vCPUs (AMD EPYC)."]}